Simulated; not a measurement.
{"title": "On fluorinated wurtzite ZnO(10-10), with 11.9 F per nm², SiBr(CH₃)₃ hands one Br to one Zn atom, and leaves with one of the surface's halogen atoms", "sort": "barrier of a ligand exchange", "process": "A model of a step in thermal atomic layer etching. Materials and reagents are varied systematically, so this pair needn't be a known or workable etch.", "equation": "F* + SiBr(CH₃)₃ → Br* + SiF(CH₃)₃", "notation": "A star marks what is bound to the surface. Each gas is the one written molecule, though some would condense or form dimers, as those of Al and Ga do strongly.", "surface": "fluorinated wurtzite ZnO(10-10), with 11.9 F per nm². The reacting atom is one of the top Zn atoms, chosen for its bonds to F. It starts with 4 F and 1 O as neighbours, of which no F is terminal. Only paths that hand the ligand to that atom were searched.", "series": [{"series": "On fluorides and fluorinated surfaces, SiBr(CH₃)₃ hands one Br to a metal atom, and leaves with one of the surface's halogen atoms", "what_changes": "the surface", "here": "fluorinated wurtzite ZnO(10-10), with 11.9 F per nm²"}, {"series": "On fluorinated wurtzite ZnO(10-10), with 11.9 F per nm², a reagent hands one Br to one Zn atom, and leaves with one of the surface's halogen atoms", "what_changes": "the reagent", "here": "SiBr(CH₃)₃"}, {"series": "On fluorinated wurtzite ZnO(10-10), with 11.9 F per nm², Si(CH₃)₃L hands one L to one Zn atom, and leaves with one of the surface's halogen atoms", "what_changes": "the ligand L", "here": "Br"}], "method": {"slab": "The slab was cut from the bulk crystal, with 4 bilayers, of which the lowest 2 are held. Some of the top layer's O were each exchanged for two F, at places that were sought with the learned potential PET-MAD and ranked in r²SCAN+rVV10. That layer is an oxyfluoride, with about a quarter of the F below the surface. Its back has the same ending, which is held too. For this record DFT relaxed all but the 72 held atoms of the slab's 144 (Zn₆₄O₄₈F₃₂), in a periodic cell of 12.23 by 12.23 Å at 116° (1.34 nm²) that is 30 Å high.", "dft": "Plane-wave PAW DFT, with a cutoff of 570 eV (around which the plane waves fade out), the Γ point alone, Gaussian smearing of 0.02 eV and a dipole correction. Each gas is one molecule in a box, at the same cutoff. Structures were converged on r²SCAN+rVV10's own forces, to 0.03 eV/Å unless a doubt says otherwise, by our optimiser, in which a learned potential only chooses the next point. Each energy is then a single point with a search for lower electronic states, magnetic ones included. The values in HSE06-D3(BJ), rev-vdW-DF2, RPBE and ωB97M-V are such single points on r²SCAN+rVV10's structures, and not those methods' own minima or saddles. RPBE has no dispersion term, so can put a state that dispersion binds, as it does a large adsorbed molecule, far too high.", "search": "Paths were searched with the potential PET-MAD (PET-MAD-S 1.6, learned from r²SCAN without spin), with D3(BJ) added. From 16 choices of reacting atoms it relaxed 224 poses with the bonds half made, tried to climb from 33 of them to saddles, and drove the bonds from 20 other starts, and found 19 paths, repeats included. The choices were of these sorts: Si goes to a bridging F of the same Zn atom; Si goes to a bridging F that isn't bonded to that Zn atom. 2 of the lowest paths were then tried in DFT. The record gives one that runs downhill from the gas if there is one, and otherwise the lowest, preferring those without side reactions. Each saddle has a negative curvature in DFT, and was followed down on both sides. A lower path, or another reaction altogether, may exist. Any barrier between the gas and the path's start wasn't searched for in DFT. Where a path's products lie above its saddle, it was ranked mostly by their energy in the potential. The potential also searched for deeper bound states, from about 30 starts in which the ligand had already passed.", "zero_point_terms": "They are harmonic, from the vibrations of 12 atoms at and around the reacting bonds, with all the others held. None is given for a value whose free molecule isn't wholly among those atoms.", "warnings": "The optimiser's points go through the program's interface for dynamics, which can warn of a trajectory's energy whenever the search jumps to an unrelated structure. A real change of electronic state at a given structure shows against its single point, and is then listed as a doubt."}, "known_errors": ["This sort missed our check against the temperatures at which chlorosilanes begin to exchange Cl for F on fluoride powders, which tests only an order. Over 14 cases, the path's highest point over the free reagent in r²SCAN+rVV10 put 16 of 22 like pairs (73%) in the measured order, where the mark was 75% and chance gives 50%. No other reagent or sort of surface was tested. Si(CH₃)₄, which doesn't react, lay above SiCl₄ on 5 of the 5 fluorides that have both values, where the mark was 5 of 6. No single step's measured barrier was found.", "A search with twice the effort and another seed led DFT to a highest saddle or a product over 0.1 eV lower in 8 of 28 repeated cases (by up to 1.19 eV), and to another sort of outcome in 3. On bare oxides alone, it found a lower one in 4 of 7. A finer k-mesh changed 14 cases' energies by 0.003 eV on average (0.4% of their mean size), and by at most 0.01.", "Molecules and crystals passed our check of the changes between like cases, against measured or tabulated enthalpies, which include the vibrations that these energies lack. r²SCAN+rVV10's mean errors, with their shares of the enthalpies' mean size, were 0.17 eV (5%) for 19 sublimations of halides, 0.10 eV (9%) for 13 gaseous dimers and adducts, 0.31 eV (33%) for 9 gas reactions that each exchange two to four F for Cl (half of it from InF₃ alone) and 0.33 eV (35%) for 4 reactions that form gaseous acetylacetonates. In the first two groups its values mostly lie above the enthalpies. On r²SCAN+rVV10's structures the four shares were 4, 8, 50 and 52% in HSE06-D3(BJ); 11, 10, 39 and 46% in rev-vdW-DF2; 43, 42, 41 and 53% in RPBE; 4, 5, 35 and 24% in ωB97M-V.", "Energies are electronic ones, extrapolated to no smearing, with no zero-point, thermal or entropy terms and no spin–orbit coupling. They hold for this slab and coverage, and the slab's size wasn't varied for this case."], "doubts": ["Some of these results are doubtful; see the notes after them."], "reacting_bonds": {"site_and_mechanism": "Si goes to a bridging F of the same Zn atom", "bonds_to_form": ["Br146–Zn131", "Si145–F144"], "bonds_to_break": ["Si145–Br146"], "bonds_free_to_break_or_stay": ["F144–Zn131"]}, "outcome": "One saddle was found on the path. Off this path, a larger rise is the leaving molecule's desorption (with any later settling of the surface), after the exchange, from the most strongly bound state that a separate search found.", "values": [{"quantity": "barrier", "definition": "The energy of the saddle less that of the adsorbed complex. The path itself starts 0.08 eV above the latter, and no barrier between those two was calculated.", "eV": {"r²SCAN+rVV10": 0.55, "HSE06-D3(BJ)": 0.69, "rev-vdW-DF2": 0.71, "RPBE": 1.34, "ωB97M-V": 0.56}, "agreement": "The slab's 4 methods with dispersion span 0.16 eV, or 29% of r²SCAN+rVV10's value.", "zero_point_term_to_add_eV": {"r²SCAN+rVV10": -0.02}}, {"quantity": "saddle's energy from the gas", "definition": "The energy of the saddle less that of the reactants apart. It's negative where the saddle lies below the gas's level.", "eV": {"r²SCAN+rVV10": -0.18, "HSE06-D3(BJ)": -0.11, "rev-vdW-DF2": 0.02, "RPBE": 1.15, "ωB97M-V": -0.16}, "agreement": "The slab's 4 methods with dispersion lie on both sides of zero, and span 0.20 eV, or 111% of r²SCAN+rVV10's value. RPBE, without dispersion, has the opposite sign to r²SCAN+rVV10."}, {"quantity": "reverse barrier", "definition": "The energy of the saddle less that of the path's end.", "eV": {"r²SCAN+rVV10": 1.15, "HSE06-D3(BJ)": 1.15, "rev-vdW-DF2": 1.06, "RPBE": 0.9, "ωB97M-V": 1.16}, "agreement": "The slab's 4 methods with dispersion span 0.10 eV, or 9% of r²SCAN+rVV10's value.", "zero_point_term_to_add_eV": {"r²SCAN+rVV10": -0.02}}, {"quantity": "adsorption energy", "definition": "The energy of the adsorbed complex less that of the reactants apart. It's negative where the gas binds, before it reacts. Only places near the reacting sites were searched.", "eV": {"r²SCAN+rVV10": -0.73, "HSE06-D3(BJ)": -0.8, "rev-vdW-DF2": -0.68, "RPBE": -0.18, "ωB97M-V": -0.72}, "agreement": "The slab's 4 methods with dispersion agree on the sign, and span 0.12 eV, or 16% of r²SCAN+rVV10's value. RPBE, without dispersion, has the same sign as r²SCAN+rVV10."}, {"quantity": "reaction energy", "definition": "The energy of the products apart less that of the reactants apart. It's negative where the step releases energy. The surface after was relaxed from this path's end, and may not be in its lowest form.", "eV": {"r²SCAN+rVV10": -1.14, "HSE06-D3(BJ)": -1.16, "rev-vdW-DF2": -1.08, "RPBE": -0.92, "ωB97M-V": -1.11}, "agreement": "The slab's 4 methods with dispersion agree on the sign, and span 0.08 eV, or 7% of r²SCAN+rVV10's value. RPBE, without dispersion, has the same sign as r²SCAN+rVV10."}, {"quantity": "reaction energy before anything leaves", "definition": "The energy of the path's end less that of the reactants apart.", "eV": {"r²SCAN+rVV10": -1.34, "HSE06-D3(BJ)": -1.25, "rev-vdW-DF2": -1.03, "RPBE": 0.25, "ωB97M-V": -1.32}, "agreement": "The slab's 4 methods with dispersion agree on the sign, and span 0.31 eV, or 23% of r²SCAN+rVV10's value. RPBE, without dispersion, has the opposite sign to r²SCAN+rVV10."}, {"quantity": "desorption energy of what leaves", "definition": "The energy of the products apart less that of the path's end. It includes the surface's relaxation afterwards, and no barrier to it was searched for.", "eV": {"r²SCAN+rVV10": 0.2, "HSE06-D3(BJ)": 0.09, "rev-vdW-DF2": -0.05, "RPBE": -1.17, "ωB97M-V": 0.21}, "agreement": "The slab's 4 methods with dispersion disagree on the sign, and span 0.26 eV, or 130% of r²SCAN+rVV10's value. RPBE, without dispersion, has the opposite sign to r²SCAN+rVV10."}, {"quantity": "reaction energy once the surface has settled", "definition": "The same equation's energy, with the surface after in the lowest form that a separate search found for the ligand on that atom. It was relaxed by DFT, at a cutoff of 570 eV throughout, and no path to it was calculated. This record's doubts don't cover that form. r²SCAN+rVV10 chose that product, and in RPBE the path's own is lower.", "eV": {"r²SCAN+rVV10": -1.19, "rev-vdW-DF2": -1.11, "RPBE": -0.86, "HSE06-D3(BJ)": -1.23, "ωB97M-V": -1.17}, "agreement": "The slab's 4 methods with dispersion agree on the sign, and span 0.12 eV, or 10% of r²SCAN+rVV10's value. RPBE, without dispersion, has the same sign as r²SCAN+rVV10."}, {"quantity": "energy of the deepest bound state that a separate search found", "definition": "From the reactants apart. The potential proposed it, and DFT relaxed it. The way into it wasn't calculated. In it the exchange is done, and the molecule that is to leave is still adsorbed. It has the bonds Zn130–F139 2.22, Zn131–Br146 2.40, Zn136–Br146 2.41, F139–Si145 1.67, Si145–C147 1.85, Si145–C151 1.85 and Si145–C155 1.85 Å.", "eV": {"r²SCAN+rVV10": -2.02, "HSE06-D3(BJ)": -1.99, "rev-vdW-DF2": -1.7, "RPBE": -0.51, "ωB97M-V": -1.97}, "agreement": "The slab's 4 methods with dispersion agree on the sign, and span 0.32 eV, or 16% of r²SCAN+rVV10's value. RPBE, without dispersion, has the same sign as r²SCAN+rVV10."}, {"quantity": "rise from that state", "definition": "The energy of the leaving gas and the surface that this state leaves (which is lower than the surface after the step), less that state's. It is the leaving molecule's desorption (with any later settling of the surface), after the exchange, from the most strongly bound state that a separate search found. It matters only if the molecule reaches that state. The other values count from the path's own states.", "eV": {"r²SCAN+rVV10": 0.83, "HSE06-D3(BJ)": 0.76, "rev-vdW-DF2": 0.59, "RPBE": -0.34, "ωB97M-V": 0.81}, "agreement": "The slab's 4 methods with dispersion span 0.24 eV, or 29% of r²SCAN+rVV10's value. RPBE, without dispersion, has the opposite sign to r²SCAN+rVV10."}], "states": {"about": "All of these are r²SCAN+rVV10's, unless a key names another method. An atom's number is its place in the cell, and a bonded neighbour is any atom within about 1.3 times the sum of the covalent radii, which at a saddle can be a mere contact. Energies count from the surface before the step, with any arriving gas far away. An imaginary wavenumber is from DFT's curvature along a direction that the optimiser's model gave, so its size is a lower limit. A slab's gap and edges are those of the whole thin slab at its k-points, surface states and underside included, so they aren't the material's own. Where a molecule has no bound empty level, its LUMO is a state of its box. The dipole is the whole cell's, and is positive where its positive end is on top.", "in_order": [{"state": "the surface before the step", "is": "a minimum", "lengths_Å": {"F144–Zn131": 1.94}, "bonded_neighbours_Å": {"Zn131": "F139 1.92, F144 1.94, F122 2.08, F107 2.23, O117 2.01", "F144": "Zn131 1.94, Zn133 1.94"}, "bader_charges_e": {"Zn131": 1.46, "F144": -0.74}, "gap_eV": {"r²SCAN+rVV10": 1.79, "HSE06-D3(BJ)": 3.08}, "band_edges_from_the_vacuum_eV": {"r²SCAN+rVV10": {"highest_filled": -7.93, "lowest_empty": -6.14}, "HSE06-D3(BJ)": {"highest_filled": -8.88, "lowest_empty": -5.8}}, "dipole_e_Å": -0.04}, {"state": "the arriving gas", "is": "a molecule of SiC₃H₉Br", "lengths_Å": {"Si145–Br146": 2.25}, "bonded_neighbours_Å": {"Si145": "C147 1.86, C151 1.86, C155 1.86, Br146 2.25", "Br146": "Si145 2.25"}, "bader_charges_e": {"Si145": 2.9, "Br146": -0.76}, "homo_lumo_gap_eV": {"r²SCAN+rVV10": 6.69, "HSE06-D3(BJ)": 6.89}}, {"state": "the adsorbed complex", "is": "a minimum off the path, the lowest that was found with the gas whole, which may lie at another site", "energy_eV": -0.73, "lengths_Å": {"Si145–Br146": 2.35, "Br146–Zn136": 2.48, "Si145–Zn136": 3.6}, "bonded_neighbours_Å": {"Zn136": "O128 1.87, F141 1.92, F139 1.97, Br146 2.48", "Si145": "C151 1.85, C155 1.85, C147 1.86, Br146 2.35", "Br146": "Si145 2.35, Zn136 2.48"}, "bader_charges_e": {"Zn136": 1.36, "Si145": 2.87, "Br146": -0.63, "sum over the atoms from the gas": 0.17}, "gap_eV": {"r²SCAN+rVV10": 1.77, "HSE06-D3(BJ)": 3.06}, "dipole_e_Å": 1.0, "other_bonds_since_the_reactants": "Zn136–Br146 formed, and F106–Zn130 and O120–Zn136 parted"}, {"state": "the path's start", "is": "a minimum", "energy_eV": -0.65, "lengths_Å": {"Br146–Zn131": 2.75, "Si145–F144": 3.21, "Si145–Br146": 2.31, "F144–Zn131": 1.96}}, {"state": "the saddle", "is": "a saddle", "energy_eV": -0.18, "lengths_Å": {"Br146–Zn131": 2.51, "Si145–F144": 2.0, "Si145–Br146": 2.67, "F144–Zn131": 2.13}, "angles_deg": {"Si145–Br146–Zn131": 83, "F144–Zn131–Br146": 73, "Br146–Si145–F144": 72, "Zn131–F144–Si145": 112}, "imaginary_wavenumber_per_cm": 113, "bonded_neighbours_Å": {"Zn131": "F139 1.96, F144 2.13, F122 2.15, F107 2.21, O117 2.05, Br146 2.51", "F144": "Si145 2.00, Zn133 2.05, Zn131 2.13", "Si145": "C155 1.86, C151 1.86, C147 1.88, F144 2.00, Br146 2.67", "Br146": "Zn131 2.51, Si145 2.67"}, "bader_charges_e": {"Zn131": 1.4, "F144": -0.84, "Si145": 2.88, "Br146": -0.57}, "gap_eV": {"r²SCAN+rVV10": 1.73, "HSE06-D3(BJ)": 2.63}, "dipole_e_Å": 0.49}, {"state": "the path's end", "is": "a minimum", "energy_eV": -1.34, "lengths_Å": {"Br146–Zn131": 2.42, "Si145–F144": 1.68, "Si145–Br146": 4.17, "F144–Zn131": 2.41}, "bonded_neighbours_Å": {"Zn131": "F139 1.96, F122 2.15, F107 2.16, O117 2.06, Br146 2.42", "F144": "Si145 1.68, Zn133 2.22", "Si145": "F144 1.68, C155 1.84, C151 1.85, C147 1.85", "Br146": "Zn131 2.42, Zn113 2.70"}, "bader_charges_e": {"Zn131": 1.37, "F144": -0.89, "Si145": 3.03, "Br146": -0.55}, "gap_eV": {"r²SCAN+rVV10": 1.79, "HSE06-D3(BJ)": 2.82}, "dipole_e_Å": 0.65, "other_bonds_since_the_reactants": "Zn113–Br146 formed"}, {"state": "the surface after the step", "is": "a minimum", "lengths_Å": {"Br146–Zn131": 2.42}, "bonded_neighbours_Å": {"Zn131": "F139 1.94, F122 2.09, F107 2.19, O117 2.02, Br146 2.42", "Br146": "Zn133 2.41, Zn131 2.42"}, "bader_charges_e": {"Zn131": 1.35, "Br146": -0.5}, "gap_eV": {"r²SCAN+rVV10": 1.79, "HSE06-D3(BJ)": 3.04}, "band_edges_from_the_vacuum_eV": {"r²SCAN+rVV10": {"highest_filled": -7.84, "lowest_empty": -6.05}, "HSE06-D3(BJ)": {"highest_filled": -8.77, "lowest_empty": -5.72}}, "dipole_e_Å": 0.02, "other_bonds_since_the_reactants": "Zn133–Br146 formed"}, {"state": "the leaving gas", "is": "a molecule of SiC₃H₉F", "lengths_Å": {"Si145–F144": 1.61}, "bonded_neighbours_Å": {"F144": "Si145 1.61", "Si145": "F144 1.61, C151 1.86, C155 1.86, C147 1.86"}, "bader_charges_e": {"F144": -0.88, "Si145": 3.06}, "homo_lumo_gap_eV": {"r²SCAN+rVV10": 7.31, "HSE06-D3(BJ)": 7.63}}]}, "structures": {"about": "Positions in Å of the reacting groups and the atoms that hold them, with the vacuum along +z. The minima and saddles are r²SCAN+rVV10's. The slab is periodic in its plane, so two bonded atoms may be printed a cell apart."}, "notes_on_the_results": {"doubts": ["In the adsorbed complex, from which the barrier counts, the gas is bonded to Zn136 and not to the reacting site. It binds there by 0.73 eV in r²SCAN+rVV10, so much of that value may be its release, and not the reaction's own barrier."]}, "run_times": ["search for a molecule's low forms with the learned potential OrbMol-v2, 2 runs (14 atoms): 22 to 25 s each on 8 vCPUs (AMD EPYC, Intel Xeon).", "search for the step's paths with the learned potential PET-MAD and D3(BJ) (158 atoms): 4,607 s on 16 vCPUs (AMD EPYC).", "r²SCAN+rVV10 relaxation, with the learned potential PET-MAD choosing the steps, 12 runs (144 to 158 atoms): 44 to 399 s each on 16 vCPUs (AMD EPYC, Intel Xeon).", "r²SCAN+rVV10 single point, with a search for lower electronic states, 15 runs (144 to 158 atoms): 67 to 321 s each on 16 vCPUs (AMD EPYC, AMD EPYC 9755, Intel Xeon).", "r²SCAN+rVV10 relaxation of a molecule in the DFT code, with the learned potential PET-MAD choosing the steps, 3 runs (14 atoms): 24 to 69 s each on 8 vCPUs (AMD EPYC, Intel Xeon).", "r²SCAN+rVV10 single point of a molecule in the DFT code, with a search for lower electronic states, 5 runs (14 atoms): 28 to 63 s each on 8 vCPUs (AMD EPYC, AMD EPYC 9755, Intel Xeon).", "r²SCAN+rVV10 search for saddles and their ends in the DFT code, with the learned potential PET-MAD choosing the steps (158 atoms): 590 s on 16 vCPUs (AMD EPYC).", "rev-vdW-DF2 single point of a molecule in the DFT code, with a search for lower electronic states, 4 runs (14 atoms): 30 to 119 s each on 8 vCPUs (AMD EPYC, Intel Xeon).", "RPBE single point of a molecule in the DFT code, with a search for lower electronic states, 4 runs (14 atoms): 15 to 47 s each on 8 vCPUs (AMD EPYC, AMD EPYC 9755, Intel Xeon).", "HSE06-D3(BJ) single point of a molecule in the DFT code, with a search for lower electronic states, 3 runs (14 atoms): 38 to 111 s each on 8 vCPUs (AMD EPYC, AMD EPYC 9755, Intel Xeon).", "ωB97M-V single point of a molecule in the DFT code, with a search for lower electronic states, 2 runs (14 atoms): 267 to 370 s each on 8 vCPUs (Intel Xeon).", "rev-vdW-DF2 single point, with a search for lower electronic states, 5 runs (144 to 158 atoms): 46 to 151 s each on 16 vCPUs (AMD EPYC, Intel Xeon).", "RPBE single point, with a search for lower electronic states, 5 runs (144 to 158 atoms): 33 to 85 s each on 16 vCPUs (AMD EPYC, Intel Xeon).", "HSE06-D3(BJ) single point, with a search for lower electronic states, 3 runs (144 to 158 atoms): 15 to 25 s each on one H100.", "ωB97M-V single point, with a search for lower electronic states, 3 runs (144 to 158 atoms): 29 to 37 s each on one H100.", "rev-vdW-DF2 single points on 4 structures in the DFT code, with a search for lower electronic states (158 atoms): 339 s on 16 vCPUs (Intel Xeon 6975P-C).", "RPBE single points on 4 structures in the DFT code, with a search for lower electronic states (158 atoms): 356 s on 16 vCPUs (AMD EPYC 9755).", "HSE06-D3(BJ) single points on 4 structures in the DFT code, with a search for lower electronic states (158 atoms): 96 s on one H100.", "ωB97M-V single points on 4 structures in the DFT code, with a search for lower electronic states (158 atoms): 138 s on one H100.", "r²SCAN+rVV10 force constants by finite differences in the DFT code, 5 runs (144 to 158 atoms): 438 to 2,901 s each on 16 vCPUs (AMD EPYC, Intel Xeon).", "r²SCAN+rVV10 force constants by finite differences in the DFT code, 2 runs (14 atoms): 224 to 271 s each on 8 vCPUs (AMD EPYC 9755).", "search for bound states with the learned potential PET-MAD and D3(BJ) (158 atoms): 323 s on 16 vCPUs (Intel Xeon).", "HSE06-D3(BJ) single point, with a search for lower electronic states, 2 runs (144 atoms): 15 to 16 s each on one H200.", "ωB97M-V single point, with a search for lower electronic states, 2 runs (144 atoms): 29 to 34 s each on one H200.", "search for low forms with the learned potential PET-MAD and D3(BJ) (144 atoms): 869 s on 16 vCPUs (Intel Xeon).", "r²SCAN+rVV10 relaxation of a molecule in the DFT code, with the learned potential OrbMol-v2 choosing the steps, 2 runs (14 atoms): 19 to 38 s each on 16 vCPUs (AMD EPYC).", "HSE06-D3(BJ) single point of a molecule in the DFT code, with a search for lower electronic states (14 atoms): 12 s on one H100.", "ωB97M-V single point of a molecule in the DFT code, with a search for lower electronic states (14 atoms): 16 s on one H100.", "a run of the DFT code that needed more memory (14 atoms): 55 s on 8 vCPUs (AMD EPYC).", "ωB97M-V single point of a molecule in the DFT code, with a search for lower electronic states (14 atoms): 18 s on one H200."]}